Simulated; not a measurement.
{"material": "amorphous Ta₀.₆Ti₀.₄O₂.₃ on monolayer MoTe₂", "family": "amorphous insulators on monolayer channels", "design": {"channel": "MoTe2", "host": "Ta", "guest": "Ti", "share": 0.4, "nitrogen": 0}, "what": "one periodic stack of amorphous Ta₀.₆Ti₀.₄O₂.₃ and monolayer MoTe₂, with two interfaces", "formula": "Mo12Ta24Ti16H8O96Te24", "method": "A stack is periodic, with one perfect trigonal prismatic sheet of 12 formula units between the two faces of a film of the insulator. The film was melted and quenched alone by the learned potential PET-MAD, with every mass set to 25 u, and four hydrogens on each face, which extra anions balance (two H₂O in an oxide). Restraints kept it within 21 Å, the anions apart, and each hydrogen on an anion near its face. That potential, with D3's dispersion, laid the sheet on the film and set the stack's height. Then r²SCAN+rVV10 relaxed its atoms for up to about eight steps at Γ, and r²SCAN at one other k-point lined up the sheet and the film's middle by the potentials at their atoms. The insulator's edges are medians over 6 cells of the glass alone, which PET-MAD quenched and r²SCAN relaxed. They are from PBE0 with 1/ε∞ of exact exchange, in one snapshot of PET-MAD's zero-point and 300 K vibrations. The sheet is cut from the 2H crystal, as r²SCAN+rVV10 relaxes that. Its edges are the free sheet's in HSE06, each moved as spin–orbit coupling moves r²SCAN's. The code is our DFT code, but for the crystal, the spin–orbit shifts and the glass's ε∞, which are VASP's.", "check_against_measurements": {"summary": "This method failed its check, against 20 barriers for holes by photoemission on MoS₂ and WS₂ of one or more layers. A change of insulator was 1.31 eV off (root mean square), where 0.5 was allowed and predicting no change gives 1.28. The values were 1.0 eV off, and the worst, one each of TiO₂ and ZnO, 2.5 eV. Three changes of channel on silica were 0.95 eV off, against 0.57. Six conduction edges by internal photoemission were from 0.4 eV too low to 1.4 eV too high. These figures are from before hydrogen was tethered to the anions in the melt. The channel's gap, which the barrier for electrons subtracts, is unchecked, as are the density, the permittivity and the bonds.", "properties": {}}, "caveats": ["The barriers rest on the dipoles of the film's faces, which the potential and the assumed amount of hydrogen set, and the standard errors leave that out. The potential feels no long-range field, and nothing keeps a film unpolarised. So a stack's barriers are for the film's middle, between faces whose own can differ by 2 eV. An insulator that is grown on a sheet may meet it quite differently, and its screening of the sheet's gap isn't included.", "A stack has a gap if r²SCAN gives it over 0.3 eV at its one k-point. The others are averaged in, and the mean is unsound if they are the majority.", "By our own rule, a cell is partly crystallised if its cations' strongest Bragg peak is over half a perfect crystal's. Glassy ones have 0.15 to 0.4 of it, and some lie between.", "The hybrid's gaps of these glasses can miss those of real films by about 2 eV either way. Silica's is 9.9 eV against a measured 8.9 (Afanas'ev and Stesmans, 2000).", "The quick quench leaves defects in some films, such as molecules of water, or silicon with under four anions."], "this_stack": {"electron_barrier_ev": 0.217, "hole_barrier_ev": 3.712, "r2scan_gap_at_one_k_point_ev": 0.851}, "mean_of_all_stacks": {"electron_barrier_ev": 0.236, "hole_barrier_ev": 3.693, "percent_with_a_gap": 93.75}, "partly_crystallised": false, "strongest_bragg_peak_of_the_cations": 0.274, "closest_pair_across_without_hydrogen": {"atoms": "Te–O", "angstrom": 3.13}, "hydrogens_on_no_anion": 0, "oxygens_with_two_or_more_hydrogens": 0, "quench_ps": 14.1, "structure_from_learned_potential": {"lattice_angstrom": [[12.271, 0.0, 0.0], [-6.135, 10.627, 0.0], [0.0, 0.0, 26.529]], "sites_fractional": [["Mo", 0.1804, 0.6686, 0.0764], ["Te", 0.8473, 0.3345, 0.0084], ["Te", 0.847, 0.3354, 0.1448], ["Mo", 0.3468, 0.0018, 0.0748], ["Te", 0.0129, 0.6666, 0.0085], ["Te", 0.013, 0.6684, 0.1434], ["Mo", 0.1807, 0.1691, 0.0754], ["Te", 0.8455, 0.8349, 0.0077], ["Te", 0.8468, 0.8341, 0.1439], ["Mo", 0.3474, 0.5016, 0.0766], ["Te", 0.0114, 0.1669, 0.0089], ["Te", 0.0136, 0.1673, 0.1438], ["Mo", 0.5128, 0.8354, 0.076], ["Te", 0.1803, 0.5005, 0.01], ["Te", 0.1801, 0.5019, 0.1444], ["Mo", 0.513, 0.3353, 0.0759], ["Te", 0.1789, 0.001, 0.0075], ["Te", 0.181, 0.0028, 0.1419], ["Mo", 0.6807, 0.6685, 0.0759], ["Te", 0.3473, 0.3362, 0.0078], ["Te", 0.3467, 0.3345, 0.1437], ["Mo", 0.8457, 0.0003, 0.0765], ["Te", 0.5134, 0.6684, 0.0082], ["Te", 0.5142, 0.6696, 0.1434], ["Mo", 0.6805, 0.1701, 0.0769], ["Te", 0.3458, 0.8333, 0.0075], ["Te", 0.3465, 0.8367, 0.1434], ["Mo", 0.847, 0.5007, 0.0764], ["Te", 0.5148, 0.1694, 0.008], ["Te", 0.5115, 0.1681, 0.1436], ["Mo", 0.0123, 0.8346, 0.0754], ["Te", 0.6814, 0.5011, 0.0087], ["Te", 0.6803, 0.5009, 0.1432], ["Mo", 0.0126, 0.3344, 0.0769], ["Te", 0.6796, 0.0038, 0.0096], ["Te", 0.6794, 0.0018, 0.1439], ["O", 0.2038, 0.5805, 0.5882], ["O", 0.4722, 0.2598, 0.7393], ["Ti", 0.6734, 0.5638, 0.3094], ["O", 0.1272, 0.5981, 0.6875], ["Ti", 0.0541, 0.9671, 0.5264], ["O", 0.9106, 0.3848, 0.8061], ["O", 0.4188, 0.2853, 0.8483], ["O", 0.3396, 0.6379, 0.4759], ["O", 0.2796, 0.4188, 0.6165], ["Ta", 0.1659, 0.2824, 0.754], ["O", 0.0491, 0.567, 0.2641], ["O", 0.6903, 0.8893, 0.9097], ["O", 0.1742, 0.9552, 0.5606], ["Ta", 0.7345, 0.8449, 0.3726], ["Ti", 0.5744, 0.9755, 0.5535], ["O", 0.8715, 0.8472, 0.5283], ["Ta", 0.4405, 0.8047, 0.3368], ["O", 0.606, 0.7358, 0.7358], ["O", 0.1555, 0.4786, 0.4029], ["Ta", 0.7113, 0.447, 0.4874], ["Ta", 0.1666, 0.4728, 0.6444], ["Ti", 0.5308, 0.1964, 0.5899], ["O", 0.0195, 0.3387, 0.6293], ["O", 0.0722, 0.9991, 0.3453], ["O", 0.8465, 0.8635, 0.6383], ["O", 0.5354, 0.3541, 0.4623], ["O", 0.0807, 0.1238, 0.5333], ["O", 0.5064, 0.0377, 0.7484], ["O", 0.2839, 0.9943, 0.3184], ["Ti", 0.3698, 0.8365, 0.4635], ["Ta", 0.3536, 0.3367, 0.6475], ["O", 0.6631, 0.4079, 0.6552], ["O", 0.9482, 0.2856, 0.4516], ["O", 0.313, 0.7865, 0.7562], ["Ti", 0.7475, 0.7371, 0.4734], ["O", 0.8633, 0.0134, 0.3745], ["Ti", 0.2412, 0.6224, 0.7402], ["O", 0.5529, 0.6456, 0.8348], ["O", 0.2286, 0.2362, 0.6926], ["O", 0.7794, 0.1441, 0.6542], ["O", 0.0686, 0.171, 0.4366], ["O", 0.2041, 0.5718, 0.8087], ["O", 0.0525, 0.7452, 0.3375], ["Ti", 0.8418, 0.2335, 0.5981], ["O", 0.9856, 0.1846, 0.7421], ["O", 0.9112, 0.6026, 0.6496], ["Ti", 0.1155, 0.8984, 0.3105], ["O", 0.5981, 0.5609, 0.2505], ["Ta", 0.2767, 0.8812, 0.5802], ["O", 0.0271, 0.6388, 0.8037], ["O", 0.3988, 0.6263, 0.345], ["O", 0.3274, 0.3917, 0.7861], ["O", 0.8355, 0.1165, 0.8448], ["O", 0.749, 0.4311, 0.7544], ["O", 0.4854, 0.4591, 0.6841], ["Ta", 0.0418, 0.2429, 0.4991], ["O", 0.5583, 0.9224, 0.8224], ["O", 0.2602, 0.7768, 0.5171], ["O", 0.4204, 0.0571, 0.559], ["O", 0.0552, 0.3272, 0.9105], ["O", 0.8039, 0.5392, 0.2974], ["Ta", 0.6285, 0.0825, 0.6963], ["O", 0.3095, 0.1679, 0.3951], ["Ta", 0.7085, 0.9404, 0.8471], ["O", 0.1902, 0.1436, 0.7839], ["O", 0.3491, 0.7541, 0.3998], ["O", 0.7799, 0.4496, 0.8733], ["O", 0.5798, 0.7127, 0.6257], ["O", 0.0621, 0.8759, 0.2455], ["Ta", 0.7846, 0.4923, 0.5998], ["O", 0.3203, 0.4657, 0.8806], ["Ti", 0.1657, 0.4454, 0.8656], ["O", 0.1062, 0.7303, 0.5916], ["O", 0.2651, 0.8726, 0.6513], ["O", 0.3478, 0.9638, 0.4355], ["O", 0.7468, 0.7272, 0.3315], ["O", 0.1788, 0.4276, 0.7175], ["Ta", 0.722, 0.793, 0.5818], ["Ti", 0.1044, 0.7314, 0.6579], ["Ta", 0.8984, 0.2309, 0.7897], ["O", 0.6908, 0.9247, 0.566], ["O", 0.4366, 0.8711, 0.5877], ["O", 0.5547, 0.1492, 0.6535], ["O", 0.0887, 0.3177, 0.8149], ["O", 0.4118, 0.2517, 0.6089], ["Ta", 0.6068, 0.4224, 0.7199], ["Ti", 0.9623, 0.579, 0.3178], ["O", 0.5542, 0.4473, 0.351], ["O", 0.6658, 0.1497, 0.5682], ["Ta", 0.3543, 0.1788, 0.7937], ["O", 0.1434, 0.5695, 0.9002], ["O", 0.529, 0.2236, 0.3771], ["O", 0.4708, 0.969, 0.3497], ["O", 0.3694, 0.4322, 0.415], ["Ti", 0.4152, 0.9228, 0.7969], ["O", 0.95, 0.4817, 0.3688], ["O", 0.8344, 0.5622, 0.5339], ["Ta", 0.1611, 0.6904, 0.8538], ["O", 0.7522, 0.6422, 0.6075], ["Ta", 0.4517, 0.3316, 0.4018], ["O", 0.6384, 0.6844, 0.526], ["Ta", 0.8565, 0.7271, 0.6668], ["O", 0.8053, 0.396, 0.4536], ["Ta", 0.6834, 0.6841, 0.7861], ["Ta", 0.3226, 0.5594, 0.4093], ["O", 0.8068, 0.643, 0.8128], ["Ti", 0.525, 0.7488, 0.682], ["O", 0.5246, 0.927, 0.4875], ["O", 0.753, 0.1671, 0.7511], ["Ta", 0.8546, 0.5139, 0.8101], ["Ta", 0.0119, 0.0144, 0.4075], ["O", 0.7768, 0.8548, 0.811], ["O", 0.7389, 0.634, 0.7179], ["O", 0.3494, 0.775, 0.2752], ["Ti", 0.976, 0.4349, 0.4323], ["O", 0.3463, 0.0318, 0.8121], ["O", 0.6386, 0.7673, 0.43], ["O", 0.9096, 0.1922, 0.5453], ["O", 0.8685, 0.8443, 0.4214], ["O", 0.5745, 0.9157, 0.6806], ["O", 0.1648, 0.4059, 0.5141], ["O", 0.6374, 0.3588, 0.5543], ["O", 0.0602, 0.5454, 0.4842], ["O", 0.0252, 0.8135, 0.6883], ["O", 0.0806, 0.7648, 0.8912], ["O", 0.8525, 0.3872, 0.597], ["O", 0.0854, 0.9652, 0.4601], ["O", 0.3208, 0.8247, 0.8554], ["O", 0.5727, 0.4829, 0.8948], ["Ta", 0.4492, 0.4635, 0.8418], ["O", 0.7315, 0.5912, 0.4514], ["Ti", 0.1981, 0.578, 0.5189], ["O", 0.5709, 0.4922, 0.7817], ["O", 0.6134, 0.8601, 0.3315], ["O", 0.358, 0.637, 0.692], ["Ta", 0.3909, 0.0628, 0.3766], ["H", 0.5783, 0.6219, 0.2373], ["H", 0.3415, 0.8412, 0.2591], ["H", 0.1376, 0.5945, 0.2654], ["H", 0.0325, 0.7993, 0.2264], ["H", 0.0013, 0.2426, 0.8987], ["H", 0.6197, 0.5692, 0.9058], ["H", 0.0052, 0.7651, 0.8818], ["H", 0.7076, 0.4569, 0.8849]]}, "structure_after_r2scan": {"lattice_angstrom": [[12.271, 0.0, 0.0], [-6.135, 10.627, 0.0], [0.0, 0.0, 26.529]], "sites_fractional": [["Mo", 0.2544, 0.7016, 0.077], ["Te", 0.9183, 0.3684, 0.0084], ["Te", 0.9176, 0.3679, 0.1457], ["Mo", 0.417, 0.033, 0.0761], ["Te", 0.0852, 0.7002, 0.0103], ["Te", 0.0846, 0.7012, 0.1432], ["Mo", 0.2527, 0.2006, 0.0773], ["Te", 0.9177, 0.8679, 0.008], ["Te", 0.9155, 0.8669, 0.1438], ["Mo", 0.4156, 0.5313, 0.0772], ["Te", 0.0852, 0.2007, 0.0104], ["Te", 0.0839, 0.2003, 0.1444], ["Mo", 0.585, 0.8706, 0.0759], ["Te", 0.2512, 0.5333, 0.0092], ["Te", 0.2509, 0.5339, 0.1452], ["Mo", 0.5834, 0.3684, 0.0767], ["Te", 0.251, 0.0346, 0.0084], ["Te", 0.252, 0.0338, 0.1444], ["Mo", 0.7524, 0.7005, 0.0758], ["Te", 0.416, 0.3664, 0.009], ["Te", 0.4174, 0.3665, 0.1454], ["Mo", 0.9161, 0.033, 0.0768], ["Te", 0.583, 0.6998, 0.009], ["Te", 0.5851, 0.7023, 0.1424], ["Mo", 0.7531, 0.2033, 0.0771], ["Te", 0.4179, 0.8674, 0.0077], ["Te", 0.4193, 0.8694, 0.1444], ["Mo", 0.9163, 0.5318, 0.077], ["Te", 0.5851, 0.2018, 0.009], ["Te", 0.5837, 0.2011, 0.144], ["Mo", 0.0842, 0.8696, 0.0765], ["Te", 0.7511, 0.533, 0.0086], ["Te", 0.7512, 0.5343, 0.1445], ["Mo", 0.0834, 0.3687, 0.0772], ["Te", 0.7529, 0.0379, 0.0088], ["Te", 0.7511, 0.0354, 0.1446], ["O", 0.1711, 0.5699, 0.5892], ["O", 0.458, 0.2623, 0.7248], ["Ti", 0.6542, 0.556, 0.3098], ["O", 0.1084, 0.5844, 0.6861], ["Ti", 0.0345, 0.9623, 0.5265], ["O", 0.8971, 0.3714, 0.798], ["O", 0.4171, 0.2626, 0.8292], ["O", 0.3196, 0.6257, 0.4805], ["O", 0.2658, 0.4238, 0.6141], ["Ta", 0.1566, 0.2685, 0.751], ["O", 0.0323, 0.5631, 0.2663], ["O", 0.6406, 0.8948, 0.9074], ["O", 0.1569, 0.9523, 0.5608], ["Ta", 0.7111, 0.8364, 0.3732], ["Ti", 0.5584, 0.9736, 0.5538], ["O", 0.8522, 0.8458, 0.5293], ["Ta", 0.418, 0.7974, 0.3393], ["O", 0.5917, 0.7331, 0.7418], ["O", 0.1359, 0.4674, 0.4067], ["Ta", 0.6942, 0.446, 0.4868], ["Ta", 0.1403, 0.4569, 0.6437], ["Ti", 0.5124, 0.1941, 0.5894], ["O", 0.9948, 0.3184, 0.6299], ["O", 0.0545, 0.9924, 0.3461], ["O", 0.8391, 0.8638, 0.638], ["O", 0.5172, 0.3511, 0.464], ["O", 0.0571, 0.1173, 0.5331], ["O", 0.4647, 0.0624, 0.7524], ["O", 0.2729, 0.9947, 0.3217], ["Ti", 0.3495, 0.8359, 0.4647], ["Ta", 0.3457, 0.3444, 0.6434], ["O", 0.6488, 0.402, 0.6503], ["O", 0.921, 0.2771, 0.452], ["O", 0.2773, 0.772, 0.7562], ["Ti", 0.7223, 0.7324, 0.4749], ["O", 0.8422, 0.0043, 0.373], ["Ti", 0.2192, 0.6054, 0.7409], ["O", 0.5374, 0.6182, 0.8393], ["O", 0.2155, 0.24, 0.6853], ["O", 0.7394, 0.1412, 0.6562], ["O", 0.0427, 0.1628, 0.4372], ["O", 0.1948, 0.5533, 0.8075], ["O", 0.0405, 0.7437, 0.3398], ["Ti", 0.818, 0.2276, 0.5999], ["O", 0.9719, 0.1719, 0.7387], ["O", 0.8962, 0.5984, 0.6498], ["Ti", 0.1053, 0.8959, 0.3113], ["O", 0.5777, 0.5515, 0.2523], ["Ta", 0.2594, 0.8789, 0.5803], ["O", 0.0146, 0.619, 0.8018], ["O", 0.3779, 0.6216, 0.3489], ["O", 0.3084, 0.3849, 0.7839], ["O", 0.8211, 0.1071, 0.8431], ["O", 0.7332, 0.4254, 0.7492], ["O", 0.4801, 0.4712, 0.6783], ["Ta", 0.0127, 0.2336, 0.4997], ["O", 0.5398, 0.9227, 0.8107], ["O", 0.2429, 0.7723, 0.5194], ["O", 0.4008, 0.0546, 0.5584], ["O", 0.0419, 0.2993, 0.9078], ["O", 0.7884, 0.5367, 0.3002], ["Ta", 0.5952, 0.0802, 0.7017], ["O", 0.2919, 0.1642, 0.3978], ["Ta", 0.6806, 0.9364, 0.845], ["O", 0.1997, 0.1359, 0.7695], ["O", 0.3257, 0.744, 0.4041], ["O", 0.7583, 0.4259, 0.8665], ["O", 0.5734, 0.7267, 0.6317], ["O", 0.066, 0.8747, 0.2458], ["Ta", 0.7735, 0.4923, 0.5982], ["O", 0.3049, 0.4301, 0.8802], ["Ti", 0.1527, 0.4186, 0.8655], ["O", 0.0882, 0.73, 0.5929], ["O", 0.2513, 0.8668, 0.6517], ["O", 0.3231, 0.9611, 0.4407], ["O", 0.7258, 0.7196, 0.3336], ["O", 0.1604, 0.4168, 0.7154], ["Ta", 0.7092, 0.7938, 0.5842], ["Ti", 0.0921, 0.7259, 0.6593], ["Ta", 0.8843, 0.2162, 0.7865], ["O", 0.6752, 0.9237, 0.5669], ["O", 0.4227, 0.8718, 0.5889], ["O", 0.5216, 0.1375, 0.6527], ["O", 0.0727, 0.2982, 0.8124], ["O", 0.399, 0.2583, 0.603], ["Ta", 0.5918, 0.423, 0.7149], ["Ti", 0.948, 0.5782, 0.319], ["O", 0.5342, 0.4389, 0.3517], ["O", 0.646, 0.1488, 0.5682], ["Ta", 0.3538, 0.1417, 0.7802], ["O", 0.126, 0.5429, 0.8972], ["O", 0.5127, 0.2181, 0.3809], ["O", 0.4519, 0.9601, 0.3582], ["O", 0.3531, 0.4286, 0.4182], ["Ti", 0.3808, 0.9034, 0.7982], ["O", 0.9386, 0.4813, 0.3704], ["O", 0.8196, 0.5636, 0.5323], ["Ta", 0.1463, 0.6676, 0.8527], ["O", 0.7385, 0.6407, 0.6086], ["Ta", 0.4334, 0.3282, 0.4036], ["O", 0.6199, 0.6808, 0.53], ["Ta", 0.8462, 0.7262, 0.6675], ["O", 0.7873, 0.395, 0.4526], ["Ta", 0.6696, 0.6736, 0.7904], ["Ta", 0.303, 0.5533, 0.4132], ["O", 0.7945, 0.6308, 0.8114], ["Ti", 0.5109, 0.7486, 0.6892], ["O", 0.5061, 0.9232, 0.4882], ["O", 0.7265, 0.1476, 0.7531], ["Ta", 0.8383, 0.4981, 0.8059], ["Ta", 0.9894, 0.0078, 0.4071], ["O", 0.7506, 0.839, 0.8193], ["O", 0.7293, 0.6391, 0.7185], ["O", 0.326, 0.7716, 0.2789], ["Ti", 0.9586, 0.4315, 0.4332], ["O", 0.2995, 0.9919, 0.8169], ["O", 0.6133, 0.7589, 0.4312], ["O", 0.8799, 0.18, 0.5462], ["O", 0.8453, 0.8415, 0.4244], ["O", 0.5372, 0.9115, 0.6939], ["O", 0.1366, 0.394, 0.5165], ["O", 0.6268, 0.3582, 0.5529], ["O", 0.0404, 0.5444, 0.4846], ["O", 0.015, 0.8081, 0.6898], ["O", 0.07, 0.7446, 0.8891], ["O", 0.8425, 0.3864, 0.595], ["O", 0.0648, 0.96, 0.4606], ["O", 0.3116, 0.7997, 0.8547], ["O", 0.5542, 0.4367, 0.89], ["Ta", 0.4347, 0.4357, 0.8392], ["O", 0.7089, 0.5894, 0.4511], ["Ti", 0.1747, 0.5677, 0.5203], ["O", 0.5546, 0.4842, 0.7776], ["O", 0.5904, 0.8531, 0.3331], ["O", 0.3466, 0.633, 0.6969], ["Ta", 0.3741, 0.0592, 0.3807], ["H", 0.5884, 0.613, 0.2268], ["H", 0.3382, 0.8337, 0.2536], ["H", 0.1203, 0.5884, 0.263], ["H", 0.054, 0.8067, 0.2236], ["H", 0.9757, 0.2156, 0.8991], ["H", 0.588, 0.5077, 0.9129], ["H", 0.9992, 0.7564, 0.8834], ["H", 0.6809, 0.4255, 0.8783]]}, "definitions": "The barrier for holes is the channel's valence edge less the insulator's, and that for electrons is the insulator's conduction edge less the channel's. By our own rule, the glass's valence edge passes over one filled level for every 20 anions, which in oxides usually puts it 0.2 to 0.7 eV under the highest, and with nitrogen can put it further. Its conduction edge passes over up to as many empty levels that are spread over fewer than ten atoms.", "run_times": ["r²SCAN and HSE06 on the channel in our DFT code, 2 runs (3 to 12 atoms): 17 to 235 s each on 16 vCPUs (AMD EPYC, Intel Xeon).", "melt, quench and vibrations of the glass with PET-MAD, 6 runs (99 atoms): 1,526 to 2,087 s each on 4 vCPUs (AMD EPYC).", "r²SCAN relaxation of the glass in our DFT code, 6 runs (99 atoms): 142 to 1,364 s each on 16 vCPUs (AMD EPYC, Intel Xeon).", "levels of the glass in our DFT code, once with HSE06 and twice with dielectric-dependent PBE0, 6 runs (99 atoms): 264 to 452 s each on 16 vCPUs (AMD EPYC, Intel Xeon).", "melt and quench of the film with PET-MAD, 16 runs (144 atoms): 1,067 to 2,737 s each on 4 vCPUs (AMD EPYC, Intel Xeon).", "relaxation of the sheet on the film with PET-MAD and D3, 16 runs (180 atoms): 475 to 878 s each on 4 vCPUs (AMD EPYC).", "r²SCAN+rVV10 relaxation of the stack in our DFT code, 16 runs (180 atoms): 129 to 225 s each on 16 vCPUs (AMD EPYC, Intel Xeon)."]}